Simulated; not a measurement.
{"formula": "Mn2Sb", "space_group": "P4/nmm", "property": "relaxed structure and ground state", "method": {"name": "optB88-vdW", "program": "VASP 6.6.1", "in_general": "The crystal is relaxed with density functional theory in VASP, a plane-wave PAW code, using optB88-vdW, a nonlocal van der Waals functional, with spin. DFT starts from a learned potential's guess (PET-MAD or PET-OMat) where that lies near the starting structure, and from the starting structure too where the guess goes far. A few collinear magnetic orders are tried wherever a moment survives, and the relaxation keeps the starting symmetry unless such an order lowers it. All this is at 0 K, for perfectly ordered crystals, without zero-point energy, spin–orbit coupling or a Hubbard U. VASP gives the energies, forces and stresses, and our own optimiser moves the atoms and the cell, with the stress corrected for the finite cutoff.", "caveats": ["This functional's exchange is a GGA's, which makes a magnetic insulator's gap far too narrow, or closes it. In our test rev-vdW-DF2 gave NiCl₂ 1.0 eV, where HSE06 gave 4.2."]}, "notes": ["This functional's exchange is a GGA's, which makes a magnetic insulator's gap far too narrow, or closes it. In our test rev-vdW-DF2 gave NiCl₂ 1.0 eV, where HSE06 gave 4.2."], "values": {"volume_Å3_per_atom": 16.5, "density_g_per_cm3": 7.77, "formation_energy_eV_per_atom": 0.067, "band_gap_eV": 0.0, "magnetic_order": "ferrimagnetic", "net_spin_moment_μB_per_formula_unit": 1.35, "largest_atomic_spin_moment_μB": 3.31}, "structure": {"origin_choice": 2, "cell": {"a": 3.926, "c": 6.422}, "sites": [["Mn", "2a", 0.75, 0.25, 0], ["Mn", "2c", 0.25, 0.25, 0.2718], ["Sb", "2c", 0.25, 0.25, 0.7037]], "relaxed_in": "optB88-vdW", "starting_structure": "a measured one from the Crystallography Open Database", "before_relaxation": {"space_group": "P4/nmm", "origin_choice": 2, "cell": {"a": 4.078, "c": 6.557}, "sites": [["Mn", "2a", 0.75, 0.25, 0], ["Mn", "2c", 0.25, 0.25, 0.2897], ["Sb", "2c", 0.25, 0.25, 0.7207]]}}, "measured": ["Measured at an unlisted temperature: a = 4.078 Å and c = 6.557 Å (Zeitschrift für Kristallographie 171, 23, 1985; COD 9008320). The relaxed volume is 9.2% smaller. In the measured cell, the relaxed fractional coordinates put every atom within 0.12 Å of its measured place."], "notes_on_the_results": {"notes": ["Relaxed Mn₂Sb: space group P4/nmm, 6 atoms in the primitive cell, 16.50 Å³ per atom, 7.77 g/cm³", "Neighbours: Mn1 has 8 Mn (4 at 2.63 and 4 at 2.78 Å) and 4 Sb at 2.73 Å [cuboctahedron]. Mn2 has 4 Mn at 2.63 Å and 5 Sb (1 at 2.77 and 4 at 2.78 Å). Sb has 9 Mn (4 at 2.73, 1 at 2.77 and 4 at 2.78 Å). The shortest Sb–Sb distance is 3.81 Å.", "Formation energy: 0.067 eV per atom, from antiferromagnetic γ-Mn (space group I4/mmm, not its usual form) and rhombohedral Sb (space group R-3m).", "Magnetism: ferrimagnetic, with a net moment of 1.35 μB per formula unit (μ₀M = 0.318 T). Spins are opposed in all of the Mn1–Mn2 pairs at 2.63 Å and in none of the Mn1–Mn1 pairs at 2.78 Å. The moments within atomic spheres, whose radii are about 0.4 of each atom's shortest bond and so grow with it, are Mn1 −2.08, Mn2 3.31 μB.", "This is the lowest state found from 19 collinear starts. On the structure relaxed from parallel spins, rougher runs with fewer k-points give the states these energies in meV per Mn, by the share of pairs that are opposed: this order (all of Mn1–Mn2 at 2.70 Å, none of Mn2–Mn2 at 3.90 Å and all of Mn1–Mn2 at 4.98 Å), −114; all of Mn1–Mn2 at 2.70 Å, all of Mn2–Mn2 at 3.90 Å and none of Mn1–Mn2 at 4.98 Å, −85; half of Mn1–Mn2 at 2.70 Å, all of Mn2–Mn2 at 3.90 Å and half of Mn1–Mn2 at 4.98 Å, −33; parallel, 0. With each relaxed and with the full k-points, this state lies 123 meV per Mn below parallel spins. The list leaves out further states, from −32 up.", "Band gap (optB88-vdW): none, so it is a metal. The density of states at the Fermi level, averaged over about 0.1 eV, is 0.77 per eV per atom. Its spin polarisation is 23%, in favour of the majority spin."]}, "run_times": {"this_calculation": ["VASP, optB88-vdW single point, 23 runs (spin-polarised): from 44 s (6 atoms, 192 k-points, light settings) to 27 min (6 atoms, 256 k-points, light settings) on 16 vCPUs, summing to 91 min.", "The learned potential PET-OMat, finite-difference Hessian to precondition DFT's relaxation, 4 runs (6 atoms): 7 to 10 s each on 4 vCPUs (AMD EPYC), summing to 36 s.", "VASP, optB88-vdW relaxation, 4 runs (6 atoms, spin-polarised): from 3.6 min (192 k-points, 4 steps) to 8.7 min (192 k-points, 6 steps) on 16 vCPUs (AMD EPYC), summing to 21 min.", "VASP, optB88-vdW single point with band energies (6 atoms, 432 k-points, bands at 115 k-points, spin-polarised): 2.6 min on 16 vCPUs (AMD EPYC).", "Together these used 31 vCPU-hours."]}}